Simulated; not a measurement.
{"formula": "MnCrV4O12", "space_group": "P1", "property": "electronic permittivity and Born charges", "method": {"name": "HSE06 perturbation theory, with the ions held, on the structure from r²SCAN+U (U = 1.7 eV on Mn, 1 eV on Cr and 1 eV on V), in its magnetic order", "program": "dft", "known_error": "In our tests of HSE06 on 15 magnetic insulators, beside four in which it gave no value or didn't finish, the electronic permittivity was typically 6% from the measured one, and no crystal's mean error was much over 10%, except in two compounds of Eu, whose values were 20 and 51% too high."}, "notes": ["The indices and the reflectance, at normal incidence, hold well below the gap and above the vibrations, and the polarisability is by Clausius and Mossotti's relation. A single permittivity is a mean over directions, and the single index and the reflectance follow from the mean electronic permittivity. The principal indices are listed lowest first, and the birefringence is their spread.", "Tensors have x along a and y in the plane of a and b, and a Born tensor is that of the atom at its site's listed position, with a row for each direction of the field. An element's sites are numbered in the structure's order.", "The structure's stability wasn't tested in HSE06.", "The remaining notes are on the crystal's structure and ground state.", "In our tests on oxides, the gap in r²SCAN with a U missed measured ones by 0.5 eV on average, and was about as often too wide as too narrow.", "r²SCAN+U can choose the wrong magnetic order, or give one to a crystal that really has none.", "With a U, an order of the d orbitals can distort a crystal far more than it really does."], "caution": "Some of these results are doubtful; see the notes after them.", "structure": {"cell": {"a": 5.746, "b": 6.678, "c": 6.763, "alpha": 83.78, "beta": 75.41, "gamma": 74.63}, "sites": [["Mn", "1a", 0, 0, 0], ["Cr", "1a", 0.496, 0.8293, 0.1708], ["V", "1a", 0.4803, 0.3041, 0.2961], ["V", "1a", 0.4895, 0.7136, 0.6928], ["V", "1a", 0.9824, 0.5261, 0.8861], ["V", "1a", 0.9934, 0.1184, 0.4721], ["O", "1a", 0.1262, 0.9465, 0.2836], ["O", "1a", 0.1848, 0.2931, 0.4412], ["O", "1a", 0.2741, 0.5454, 0.7493], ["O", "1a", 0.3955, 0.8718, 0.9062], ["O", "1a", 0.4633, 0.5416, 0.1888], ["O", "1a", 0.537, 0.823, 0.4516], ["O", "1a", 0.5754, 0.1137, 0.1258], ["O", "1a", 0.6876, 0.2509, 0.4582], ["O", "1a", 0.7888, 0.5445, 0.7243], ["O", "1a", 0.854, 0.7321, 0.05], ["O", "1a", 0.9905, 0.9956, 0.6956], ["O", "1a", 0.9994, 0.3006, 0.0223]], "relaxed_in": "r²SCAN+U (U = 1.7 eV on Mn, 1 eV on Cr and 1 eV on V)", "starting_structure": "a calculated one from the Alexandria database"}, "values": {"electronic_permittivity": 4.56, "refractive_index": 2.14, "principal_refractive_indices": [2.071, 2.126, 2.207], "birefringence": 0.136, "reflectance_below_the_gap": 0.131, "electronic_polarisability_Å3_per_formula_unit": 31.3, "electronic_permittivity_tensor": [[4.57, 0.05, 0.14], [0.05, 4.3, -0.03], [0.14, -0.03, 4.81]], "born_charges_e": [{"site": "Mn", "mean": 2.69, "tensor": [[2.31, 0.17, 0.06], [0, 3.06, 0.2], [0.09, 0.09, 2.69]]}, {"site": "Cr", "mean": 4.2, "tensor": [[3.27, 0.01, 0.36], [-0.09, 4.43, 0.28], [0.04, 0.31, 4.92]]}, {"site": "V1", "mean": 4.94, "tensor": [[6.16, 0.01, 0.18], [0.43, 4.99, -0.72], [-0.27, 0.01, 3.66]]}, {"site": "V2", "mean": 4.72, "tensor": [[4.82, 0.46, 0.67], [0.22, 3.54, 0.25], [0.74, -0.62, 5.79]]}, {"site": "V3", "mean": 4.5, "tensor": [[5.25, -0.19, -0.38], [0.14, 4.37, -0.89], [-0.02, 0.17, 3.89]]}, {"site": "V4", "mean": 4.76, "tensor": [[5.99, 0.07, -0.23], [-0.18, 3.77, 0.2], [-0.03, -0.52, 4.53]]}, {"site": "O1", "mean": -1.95, "tensor": [[-1.38, 0.37, 0.28], [0.74, -1.97, -1.18], [0.29, -1.26, -2.5]]}, {"site": "O2", "mean": -2.43, "tensor": [[-4.81, -1.61, 1.79], [-1.25, -1.22, 0.36], [1.41, 0.38, -1.28]]}, {"site": "O3", "mean": -2.33, "tensor": [[-4.56, -1.22, 1.82], [-1.05, -1.23, 0.27], [0.93, 0.25, -1.2]]}, {"site": "O4", "mean": -2.32, "tensor": [[-1.61, -0.09, -0.83], [0.46, -1.84, -1.02], [-0.9, -0.99, -3.52]]}, {"site": "O5", "mean": -2.02, "tensor": [[-0.93, -0.4, 0.12], [-0.67, -4.19, 1.36], [0.16, 0.67, -0.95]]}, {"site": "O6", "mean": -2.58, "tensor": [[-1.19, 0.07, -0.77], [-0.14, -1.29, 0.4], [-0.64, 1.41, -5.27]]}, {"site": "O7", "mean": -1.91, "tensor": [[-1.17, -0.53, -0.1], [-0.54, -3.1, -1.08], [0.21, -0.99, -1.46]]}, {"site": "O8", "mean": -2.53, "tensor": [[-5.21, 1.82, -1.75], [1.28, -1.17, 0.43], [-1.18, 0.39, -1.2]]}, {"site": "O9", "mean": -2.14, "tensor": [[-3.78, 0.9, -1.65], [0.79, -1.1, 0.24], [-1.31, -0.03, -1.55]]}, {"site": "O10", "mean": -2.04, "tensor": [[-1.49, 0.34, 0.55], [0.08, -2.67, -1.04], [0.79, -1.29, -1.96]]}, {"site": "O11", "mean": -1.63, "tensor": [[-0.83, 0.02, -0.18], [0.13, -0.98, 0.45], [-0.44, 1.1, -3.09]]}, {"site": "O12", "mean": -1.9, "tensor": [[-0.84, -0.2, 0.04], [-0.32, -3.4, 1.49], [0.14, 0.93, -1.47]]}]}, "ground_state": {"method": "r²SCAN+U", "program": "dft", "energy_above_hull_meV_per_atom": 46, "magnetic_order": "antiferromagnetic"}, "notes_on_the_results": {"notes": ["Where the gap without exact exchange is narrow or closed, as it is here, HSE06's electronic permittivity can be far off.", "The remaining notes are on the crystal's structure and ground state.", "The crystal's relaxation began in space group C2 with 18 atoms in the primitive cell, and didn't keep that symmetry.", "Against the structure on which the magnetic orders were first compared, the lowest one's relaxation strains the crystal by up to 1.3% and shifts atoms by up to 0.09 Å."]}, "run_times": {"this_property": ["HSE06 single point (36 atoms, 24 k-points, spin-polarised): 48 min on 16 vCPUs (Intel Xeon).", "HSE06 DFPT permittivity and Born charges with their ground state (36 atoms, 24 k-points, further k-points of its own for the field's response, spin-polarised): 24 min on 32 vCPUs (Intel Xeon).", "Together these used 26 vCPU-hours."]}}